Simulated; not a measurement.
{"formula": "Pb7TeBr12", "space_group": "R-3", "property": "Bader charges", "method": {"name": "r²SCAN+rVV10, with Bader's analysis of the density", "program": "our DFT code", "known_error": "In our tests on over 100 crystals, our DFT code's and VASP's mean charges of an element differed by 0.01 e in the median, and by about 0.3 e at most, in perchlorates, where our DFT code's match a calculation with all the electrons."}, "notes": ["A Bader charge is not an oxidation state: in a salt it's usually smaller, and in an alloy it also counts how the atoms share the space.", "Our own script averages the atoms' charges, and gives any maximum of the density on a bond between two like atoms of a non-metal or metalloid to those atoms.", "The values leave out spin–orbit coupling.", "The remaining notes are on the crystal's structure and ground state.", "Without spin–orbit coupling, the gap in r²SCAN+rVV10 of a halide of Tl or Pb is typically about 10% too narrow.", "With spin–orbit coupling a gap in r²SCAN+rVV10 is usually too narrow, so it needn't be nearer the real one than the gap without."], "structure": {"cell": {"a": 15.735, "c": 10.633}, "sites": [["Pb", "3a", 0, 0, 0], ["Pb", "18f", 0.0484, 0.1845, 0.3235], ["Te", "3b", 0, 0, 0.5], ["Br", "18f", 0.036, 0.5926, 0.1591], ["Br", "18f", 0.0441, 0.1746, 0.8345]], "relaxed_in": "r²SCAN+rVV10", "starting_structure": "a calculated one from the Alexandria database"}, "values": {"mean_charges_e": {"Pb": 1.14, "Te": -0.81, "Br": -0.6}, "mean_basin_volumes_Å3": {"Pb": 25.7, "Te": 39.8, "Br": 42.1}}, "ground_state": {"method": "r²SCAN+rVV10", "program": "our DFT code", "energy_above_hull_meV_per_atom": 63, "magnetic_order": "none"}, "notes_on_the_results": {"notes": ["The basins leave out 5% of the cell, where the density is under 0.001 electrons per bohr³."]}, "run_times": {"this_property": ["Our DFT code, r²SCAN+rVV10 single point with Bader charges (20 atoms, 4×4×4 k-mesh): 24 s on 16 vCPUs (Intel Xeon)."]}}